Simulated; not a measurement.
{"formula": "SrRuO3", "space_group": "C222_1", "property": "altermagnetism and spin splitting", "method": {"name": "r²SCAN", "program": "The DFT code and BoltzTraP2 26.3.1", "known_error": "Its classing of a given order agreed with a second analysis for all 137 antiferromagnets in our tests, and r²SCAN overstated the largest splitting by 40% in the one metal that we set against photoemission (Yang et al., arXiv:2405.12575)."}, "notes": ["These values belong to the calculated collinear order, which may well not be the real one, and another order would have others.", "A mean splitting is over a k-mesh with points where symmetry allows no splitting, which in our tests made it typically 5% too low, and can hide most of a small one.", "The search can miss an order that alternates from cell to cell, which would be no altermagnet. In our tests on 166 altermagnets that such a search had put below all other sorts of order, a missed one cut that lead by over 25% in a quarter of them, and lay below the altermagnet in two.", "The remaining notes are on the crystal's structure and ground state.", "Without a U, r²SCAN can turn an insulating oxide or halide with moments into a metal.", "r²SCAN can give a metal moments that are too large, or that the real one lacks, and can choose the wrong order."], "caution": "Some of these results are doubtful; see the notes after them.", "values": {"is_altermagnet": true, "largest_spin_moment_within_a_sphere_μB": 0.87, "wave_type": "d", "mean_splitting_in_the_top_1_eV_of_filled_states_eV": 0.013, "mean_splitting_in_the_bottom_1_eV_of_empty_states_eV": 0.003, "largest_splitting_in_those_filled_states_eV": 0.079, "largest_spin_polarisation_of_a_current_percent": null, "is_clearly_below_other_sorts_of_order": null, "best_other_order_less_best_altermagnet_meV_per_magnetic_atom": 24}, "measured": ["Measured on SrRuO3 (Pnma): ordered moment 1.4 μB (for Ru, neutron powder diffraction).", "Measured on SrRuO3 (perovskite, Pnma): ordered moment 1.4 μB (for Ru, neutron diffraction)."], "structure": {"cell": {"a": 5.597, "b": 9.635, "c": 9.388}, "sites": [["Sr", "4a", 0.0328, 0, 0], ["Sr", "4b", 0, 0.3454, 0.25], ["Ru", "8c", 0.0365, 0.3309, 0.8828], ["O", "4a", 0.5765, 0, 0], ["O", "4b", 0, 0.8308, 0.25], ["O", "8c", 0.1731, 0.2492, 0.4723], ["O", "8c", 0.2368, 0.4104, 0.7231]], "relaxed_in": "r²SCAN", "starting_structure": "a calculated one from the Open Quantum Materials Database"}, "ground_state": {"method": "r²SCAN", "program": "dft", "energy_above_hull_meV_per_atom": 27, "magnetic_order": "antiferromagnetic"}, "notes_on_the_results": {"notes": ["In the calculated order, spins are opposed in all of the Ru–Ru pairs at 2.53 Å. The real crystal's pattern can be another.", "It is an altermagnet, of d-wave type. No translation or inversion takes one spin's atoms to the other's, but a twofold rotation does. So the two spins' bands are split, with a sign that changes across two surfaces through Γ. Of the orders that were searched, the best that isn't an altermagnet lies 24 meV per Ru higher. That compares the best order of each sort on the structure and k-points of the search's rougher runs, and so leaves out what each gains by relaxing.", "The splittings leave out spin–orbit coupling, and are between each band and the same band of the other spin at its k-point. The largest splitting found in the top 1 eV of the filled states is 0.079 eV, between −0.83 and −0.75 eV from the Fermi level, at a point near k = (0.25, 0.25, 0.25). Bands are paired in order of energy, which understates a splitting where they cross. By BoltzTraP2, at 300 K and with one relaxation time for both spins, a current is polarised by 0% at most, which is less than the k-mesh resolves. Here k is in the reciprocal axes of the conventional cell.", "The remaining notes are on the crystal's structure and ground state.", "The crystal lies 27 meV per atom above another structure of this formula, one from the Materials Project in space group Pnma.", "The ground state leaves out spin–orbit coupling, which is strong on Ru, and can change or remove the moments, and with them the order and any gap."]}, "run_times": {"this_property": ["BoltzTraP2, band interpolation and Boltzmann transport for one spin (20 atoms, 6 bands, 242 irreducible k-points): 2 s on 16 vCPUs (AMD EPYC)."]}}